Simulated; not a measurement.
{"formula": "KMnICl2", "space_group": "P2_1/m", "property": "relaxed structure and formation energy", "method": {"name": "r²SCAN+U+rVV10 (U = 1.7 eV on Mn)", "program": "dft", "known_error": "On oxides and halides with a U in our tests, it missed measured formation enthalpies by 0.03 eV per atom and volumes by 2% on average. Its competing phases and elements may have used any of our builds. Put on one zero, their energies agreed within 0.13 meV per atom in nine of ten, but about one magnetic run in fifty ended in another state."}, "notes": ["A learned potential took the relaxation's first steps, and DFT finished it. No distortion of lower symmetry was looked for, except any that an order of spins or orbitals brings, so the crystal may be unstable against one.", "The values with spin–orbit coupling rest on a further run, with no atom moved and the spins started along c. All the others leave it out.", "The hull is built from a list of measured and predicted phases of these elements, in the same method. Most of those were relaxed by a learned potential and then loosely by DFT, which in a few left the potential's cell as it was.", "The energies of the metals with a U, and of O₂, F₂ and Cl₂, each have a shift that is fitted to measured formation enthalpies.", "A label such as Cl1 counts that element's sites, in the structure's order.", "The formation energy is relative to bcc K, Mn's fitted energy, solid I₂ and Cl₂'s fitted energy.", "Our list of phases has no other structure of this formula, so none was compared.", "Its gap is called direct or indirect in the zone of the magnetic cell, which is twice as large as the crystal's primitive cell and folds its bands.", "In our tests on five chlorides and bromides, the gap in r²SCAN with a U was up to 1.5 eV too narrow.", "With spin–orbit coupling a gap in r²SCAN+U+rVV10 is usually too narrow, so it needn't be nearer the real one than the gap without.", "r²SCAN+U+rVV10 can choose the wrong magnetic order, or give one to a crystal that really has none."], "caution": "Some of these results are doubtful; see the notes after them.", "structure": {"cell": {"a": 8.385, "b": 5.226, "c": 7.27, "beta": 92.74}, "sites": [["K", "2e", 0.1619, 0.25, 0.276], ["Mn", "2e", 0.4495, 0.25, 0.8071], ["I", "2e", 0.1248, 0.25, 0.7694], ["Cl", "2e", 0.5256, 0.25, 0.139], ["Cl", "2e", 0.6602, 0.25, 0.609]], "relaxed_in": "r²SCAN+U+rVV10 (U = 1.7 eV on Mn)", "before_relaxation": {"source": "a calculated one from the Alexandria database", "space_group": "P2_1/m", "cell": {"a": 8.053, "b": 5.387, "c": 8.991, "beta": 102.94}, "sites": [["K", "2e", 0.2333, 0.25, 0.3679], ["Mn", "2e", 0.4206, 0.25, 0.846], ["I", "2e", 0.084, 0.25, 0.7325], ["Cl", "2e", 0.5302, 0.25, 0.1181], ["Cl", "2e", 0.5711, 0.25, 0.6523]]}}, "values": {"formation_energy_eV_per_atom": -1.613, "energy_above_hull_meV_per_atom": 62, "band_gap_eV": 4.35, "gap_is_direct": false, "least_direct_gap_eV": 4.37, "density_g_per_cm3": 3.05, "volume_Å3_per_atom": 31.82, "magnetic_order": "antiferromagnetic", "kind_of_order_is_decided_in_this_method": true, "net_moment_μB_per_formula_unit": 0.0, "formation_energy_with_spin_orbit_eV_per_atom": -1.607, "band_gap_with_spin_orbit_eV": 4.18, "dimensions_of_bonding": 3, "is_polar": false, "nearest_neighbours_Å": {"Mn–Cl": 2.33, "Mn–I": 2.72, "K–Cl": 3.1}, "neighbours": {"K": "3 Cl (2 at 3.10 and 1 at 3.25 Å) and 4 I (2 at 3.55, 1 at 3.62 and 1 at 3.68 Å)", "Mn": "4 Cl (1 at 2.33, 1 at 2.47 and 2 at 2.65 Å) and 1 I at 2.72 Å [MnCl₄I trigonal bipyramid]", "I": "1 Mn at 2.72 Å and 4 K (2 at 3.55, 1 at 3.62 and 1 at 3.68 Å)", "Cl1": "3 Mn (1 at 2.47 and 2 at 2.65 Å) and 1 K at 3.25 Å", "Cl2": "1 Mn at 2.33 Å and 2 K at 3.10 Å"}, "shortest_distances_of_other_pairs_Å": {"Mn–Mn": 3.9}, "lowest_mixture_of_other_formulas": [{"formula": "KMnCl3", "space_group": "Pnma", "share_of_atoms": 0.667, "formation_energy_eV_per_atom": -1.919, "structure_is_from": "the Materials Project"}, {"formula": "KMnI3", "space_group": "Pnma", "share_of_atoms": 0.333, "formation_energy_eV_per_atom": -1.186, "structure_is_by_analogy": true}], "energy_above_that_mixture_meV_per_atom": 62}, "notes_on_the_results": {"notes": ["The crystal's relaxation moved far from the starting structure.", "Through its 1 I and 4 Cl, Mn shares edges with 2 Mn, and corners with 2 Mn (Mn–Cl–Mn 161°). That count leaves out K.", "Occupations of the d shells' natural orbitals, out of 1 for each spin, with U = 1.7 eV on Mn: Mn, majority 1.00 × 4, 0.99 and minority 0.10, 0.07, 0.06, 0.03, 0.02."]}, "run_times": {"relaxation_and_ground_state": ["The learned potential PET-OMat, first guess at the structure, which DFT may not use (10 atoms): 12 s on 4 vCPUs (AMD EPYC).", "r²SCAN+U+rVV10 single point, 7 runs (10 atoms, spin-polarised): from 15 s (32 k-points, light settings) to 22 s (32 k-points) on 4 vCPUs (Intel Xeon), summing to 2.2 min.", "r²SCAN+U+rVV10 single point, 20 runs (spin-polarised): from 5 s (20 atoms, 18 k-points, light settings) to 23 s (10 atoms, 72 k-points, light settings) on 16 vCPUs, summing to 3.7 min.", "r²SCAN+U+rVV10 relaxation, 2 runs (10 atoms, 32 k-points, spin-polarised): 9 s (2 steps) and 27 s (13 steps) on 16 vCPUs (Intel Xeon).", "r²SCAN+U+rVV10 single point with band energies, 3 runs (20 atoms, spin-polarised): from 22 s (12 k-points, bands at 13 k-points) to 93 s (72 k-points, bands at 69 k-points) on 16 vCPUs, summing to 2.3 min.", "r²SCAN+U+rVV10+SOC single point with band energies, 2 runs (20 atoms, 12 k-points): 38 s (bands at 13 k-points) and 48 s (with a search for the band edges over many further k-points) on 16 vCPUs.", "Together these used 2.3 vCPU-hours."]}}